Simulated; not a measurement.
{"material": "amorphous Si₅₆La₂₉Al₁₅ oxide", "family": "silicate glasses and oxynitrides", "design": {"base": "Si", "second": "La", "second_percent": 29, "third": "Al", "third_percent": 15, "fourth": null, "fourth_percent": 0, "nitrogen": 0}, "nominal_atomic_percent": {"Al": 5.4, "La": 10.43, "O": 64.03, "Si": 20.14}, "method": "One cell of this glass, which learned potentials quenched from the melt and DFT then relaxed. One cell's values scatter about the glass's. Springs kept the hot anions from pairing. So fast a quench leaves more disorder than a real glass has, and the composition may really crystallise or unmix. VASP then calculated the cells in r²SCAN+rVV10 at one k-point, without spin. A cell counts as relaxed if no force is over 0.15 eV/Å. A learned potential proposes how the ions follow a strain or a field, and directions in which it slides are pinned. That can leave one cell's modulus a fifth too high. The moduli are Voigt's averages, an upper bound. Neighbours are counted within 1.32 times the cation's usual distance to its three nearest anions, and their means are over the cations. The mean bond length averages each kind of bond's median. The formation energy is from the elements' crystals and molecules, whose runs had their own cutoff and k-meshes, with no correction. The electrons' responses are plain r²SCAN's. The spectrum is of independent electrons on a finer mesh, with the empty bands raised by HSE06's shift. Tauc's line is fitted where α is 30,000 to 200,000 per cm, and no gap is given where it ends well below the cells' lowest transitions. The index is at 633 nm, from ε∞ in a finite field, with that spectrum's dispersion.", "check_against_measurements": {"summary": "Against measurements on dense films and bulk glasses of oxides and oxynitrides, this method's mean error, and its root-mean-square error in a change, were: density 1% low and 5% (45 cases); Young's modulus 18% low and 21% (29 cases); index 1% high and 3% (34 cases); dielectric constant κ 3% low and 37% (76 cases); Tauc gap 13% low and 23% (31 cases, and 1 with no value). Over amorphous materials of all sorts, they were 1% high and 2% for 50 bond lengths, and 1% high and 13% for 53 coordination numbers. No formation energy or thermal conductivity was compared.", "properties": {"density": {"bar": "met", "least_change_taken_as_resolved": "12%"}, "Young's modulus": {"bar": "missed, with an error in a change of 21% (23% among films), against a bar of 11% and 64% for predicting no change", "least_change_taken_as_resolved": "26%"}, "refractive index": {"bar": "missed, with an error in a change of 4.1% among films, against a bar of 3.5% and 19% for predicting no change", "least_change_taken_as_resolved": "7%"}, "dielectric constant κ": {"bar": "missed, with an error in a change of 37% (45% among films), against a bar of 15% and 90% for predicting no change", "least_change_taken_as_resolved": "57%"}, "Tauc gap": {"bar": "missed, with an error in a change of 23%, against a bar of 9% and 39% for predicting no change", "least_change_taken_as_resolved": "26%"}, "mean bond length": {"bar": "missed, with an error in a change of 2.7% among films, against a bar of 2% and 22% for predicting no change", "least_change_taken_as_resolved": "4%"}, "mean coordination number": {"bar": "missed, with an error in a change of 13% (15% among films), against a bar of 10% and 69% for predicting no change", "least_change_taken_as_resolved": "17%"}}}, "atoms_in_the_cell": {"Al": 5, "La": 11, "O": 66, "Si": 21}, "density_g_per_cm3": 3.903, "youngs_modulus_gpa": 77.047, "mean_coordination": 4.973, "mean_bond_length_angstrom": 2.02, "formation_energy_ev_per_atom": -3.261, "static_dielectric_constant": 10.511, "refractive_index": 1.714, "tauc_gap_ev": 6.256, "bulk_modulus_gpa": 58.523, "shear_modulus_gpa": 30.083, "electronic_dielectric_constant": 2.892, "hse06_gap_between_levels_at_gamma_ev": 5.622, "failures": [], "structure_from_the_learned_potential": {"cubic_cell_side_angstrom": 11.207, "positions_angstrom": {"Al": [[8.303, 5.025, 2.268], [6.324, 2.547, 5.238], [5.923, 2.994, 2.223], [6.83, 4.456, 7.197], [10.46, 4.726, 4.794]], "La": [[5.704, 1.659, 8.611], [4.797, 8.561, 5.898], [3.078, 2.999, 5.327], [10.09, 10.446, 2.748], [8.768, 7.865, 5.134], [1.61, 6.802, 8.189], [4.338, 8.68, 9.788], [3.546, 0.571, 2.137], [0.907, 9.47, 0.137], [10.157, 4.449, 10.83], [9.169, 1.302, 7.055]], "O": [[7.937, 1.977, 4.717], [2.362, 1.273, 6.544], [0.742, 3.891, 4.238], [2.946, 2.435, 9.694], [7.91, 5.508, 8.027], [1.104, 6.01, 1.616], [9.742, 5.787, 6.145], [5.441, 8.498, 3.079], [1.784, 0.12, 8.946], [1.487, 4.438, 6.97], [3.698, 10.591, 4.088], [3.528, 7.835, 7.585], [2.202, 8.111, 10.004], [10.407, 3.273, 6.034], [6.65, 4.367, 5.395], [7.161, 9.521, 5.861], [7.689, 5.353, 0.525], [10.251, 4.272, 8.295], [0.15, 10.993, 6.95], [0.145, 8.229, 6.967], [10.08, 6.712, 8.699], [3.648, 9.321, 1.191], [1.366, 10.336, 2.81], [7.771, 0.63, 11.007], [9.291, 4.035, 3.624], [10.251, 11.102, 0.527], [4.232, 0.083, 9.818], [2.891, 4.632, 2.97], [7.434, 6.035, 3.427], [5.721, 3.602, 9.877], [8.554, 8.82, 7.934], [10.743, 6.386, 3.93], [10.947, 8.231, 1.944], [8.15, 8.842, 2.968], [6.571, 7.792, 0.913], [10.341, 1.794, 3.302], [6.492, 10.306, 1.535], [10.425, 8.921, 9.952], [5.747, 6.347, 10.112], [7.652, 3.292, 2.266], [5.292, 5.03, 7.731], [2.79, 4.044, 0.572], [10.261, 9.719, 5.034], [8.199, 0.92, 2.428], [6.535, 6.946, 5.669], [2.9, 8.23, 3.572], [5.833, 9.134, 8.037], [5.762, 1.522, 1.285], [5.038, 2.188, 6.379], [5.284, 4.504, 1.759], [9.795, 5.793, 1.625], [1.072, 4.499, 9.899], [0.608, 3.441, 1.755], [1.922, 1.82, 3.399], [5.248, 2.539, 3.777], [7.313, 0.068, 7.83], [3.508, 5.099, 9.517], [1.72, 9.577, 5.435], [4.825, 5.754, 4.093], [7.399, 2.815, 7.344], [0.39, 2.127, 8.0], [8.14, 7.507, 10.168], [9.655, 2.435, 0.05], [9.623, 0.777, 9.185], [2.175, 0.518, 0.261], [3.984, 6.735, 1.736]], "Si": [[4.287, 5.4, 2.589], [0.251, 9.56, 6.13], [2.543, 3.963, 10.178], [6.772, 8.826, 2.157], [7.099, 0.575, 1.257], [9.45, 5.575, 7.711], [5.144, 4.982, 9.337], [1.261, 0.809, 7.575], [8.706, 2.419, 3.324], [7.084, 6.665, 11.052], [0.185, 3.571, 7.29], [3.972, 8.247, 2.328], [6.371, 5.773, 4.606], [9.416, 0.907, 10.749], [10.96, 6.678, 2.346], [0.554, 2.653, 3.219], [9.311, 8.108, 9.217], [2.803, 0.81, 10.028], [1.804, 4.561, 1.745], [2.322, 9.745, 3.96], [7.226, 9.716, 7.47]]}}, "structure_relaxed_by_dft": {"cubic_cell_side_angstrom": 11.207, "positions_angstrom": {"Al": [[8.312, 5.027, 2.267], [6.267, 2.542, 5.08], [5.926, 3.019, 2.095], [6.839, 4.432, 7.188], [10.466, 4.73, 4.782]], "La": [[5.709, 1.704, 8.604], [4.795, 8.614, 5.905], [3.041, 3.007, 5.345], [10.083, 10.433, 2.75], [8.743, 7.857, 5.141], [1.606, 6.836, 8.206], [4.363, 8.67, 9.8], [3.606, 0.57, 2.165], [0.949, 9.506, 0.138], [10.131, 4.449, 10.821], [9.162, 1.336, 7.08]], "O": [[7.909, 1.983, 4.701], [2.386, 1.258, 6.593], [0.749, 3.887, 4.238], [2.945, 2.454, 9.648], [7.885, 5.572, 7.955], [1.094, 5.986, 1.604], [9.759, 5.79, 6.129], [5.431, 8.468, 3.094], [1.756, 0.135, 8.994], [1.496, 4.438, 6.968], [3.704, 10.567, 4.113], [3.532, 7.851, 7.584], [2.22, 8.137, 10.007], [10.412, 3.278, 6.025], [6.645, 4.337, 5.386], [7.163, 9.516, 5.881], [7.688, 5.354, 0.532], [10.234, 4.28, 8.282], [0.142, 11.002, 6.962], [0.115, 8.234, 6.977], [10.073, 6.703, 8.703], [3.65, 9.33, 1.208], [1.362, 10.346, 2.814], [7.813, 0.519, 11.001], [9.3, 4.029, 3.608], [10.312, 11.126, 0.539], [4.241, 0.092, 9.777], [2.883, 4.605, 2.955], [7.437, 6.023, 3.435], [5.708, 3.588, 9.989], [8.566, 8.838, 7.959], [10.745, 6.382, 3.918], [10.963, 8.238, 1.931], [8.146, 8.831, 2.97], [6.559, 7.805, 0.906], [10.338, 1.776, 3.324], [6.457, 10.314, 1.584], [10.46, 8.895, 9.972], [5.765, 6.344, 10.107], [7.647, 3.303, 2.256], [5.293, 4.918, 7.779], [2.762, 3.999, 0.563], [10.238, 9.727, 5.041], [8.201, 0.928, 2.407], [6.497, 6.934, 5.668], [2.879, 8.225, 3.586], [5.845, 9.14, 8.062], [5.788, 1.523, 1.199], [5.091, 2.208, 6.316], [5.272, 4.534, 1.695], [9.79, 5.801, 1.613], [1.057, 4.519, 9.881], [0.59, 3.408, 1.761], [1.937, 1.814, 3.428], [5.208, 2.536, 3.643], [7.313, 0.084, 7.841], [3.513, 5.118, 9.552], [1.696, 9.585, 5.441], [4.819, 5.708, 4.075], [7.48, 2.854, 7.521], [0.388, 2.144, 8.005], [8.152, 7.51, 10.182], [9.593, 2.436, 0.031], [9.682, 0.743, 9.185], [2.243, 0.565, 0.289], [3.948, 6.735, 1.739]], "Si": [[4.27, 5.386, 2.567], [0.228, 9.57, 6.142], [2.527, 3.972, 10.166], [6.758, 8.819, 2.171], [7.105, 0.553, 1.236], [9.438, 5.589, 7.694], [5.151, 4.954, 9.392], [1.25, 0.812, 7.605], [8.704, 2.416, 3.309], [7.089, 6.669, 11.059], [0.182, 3.584, 7.29], [3.955, 8.238, 2.342], [6.36, 5.757, 4.602], [9.443, 0.887, 10.744], [10.963, 6.681, 2.333], [0.555, 2.632, 3.231], [9.327, 8.108, 9.232], [2.824, 0.835, 10.028], [1.786, 4.533, 1.738], [2.307, 9.746, 3.968], [7.238, 9.727, 7.492]]}}, "run_times": ["melt and quench on the learned potential PET-MAD-S 1.6 (with VASP's single points, to correct its pressure), 6 runs (100 to 103 atoms): 5,514 to 5,962 s each on 4 vCPUs (AMD EPYC).", "r²SCAN+rVV10 relaxation in VASP, 6 runs (100 to 103 atoms): 334 to 1,359 s each on 16 vCPUs (AMD EPYC, Intel Xeon).", "r²SCAN response to a field in VASP, 4 runs (100 to 103 atoms): 1,202 to 2,603 s each on 16 vCPUs (AMD EPYC, Intel Xeon).", "r²SCAN response to a field in VASP (again, by damped steps, as the Born charges had missed their sum rule), 2 runs (100 atoms): 2,965 to 3,405 s each on 16 vCPUs (AMD EPYC).", "r²SCAN+rVV10 force constants in VASP, 4 runs (100 to 103 atoms): 510 to 1,167 s each on 16 vCPUs (AMD EPYC).", "r²SCAN+rVV10 elastic constants in VASP, 6 runs (100 to 103 atoms): 1,259 to 1,653 s each on 16 vCPUs (AMD EPYC, Intel Xeon).", "HSE06 levels in VASP, 4 runs (100 to 103 atoms): 211 to 300 s each on 16 vCPUs (AMD EPYC, Intel Xeon).", "r²SCAN optical spectrum in VASP, 4 runs (100 to 103 atoms): 673 to 1,012 s each on 16 vCPUs (AMD EPYC, Intel Xeon)."]}